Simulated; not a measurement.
{"material": "amorphous SiO₂/largely crystalline HfO₂ with an oxide layer of 75% Nb and 25% Lu", "family": "dipole layers between amorphous silica and largely crystalline hafnia", "design": {"dopant": "Lu", "codopant": "Nb", "share": 75}, "added_cations_1e14_per_cm2": {"Lu": 1.81, "Nb": 5.44}, "method": "Learned potentials made this structure. NEP89 quenched the two films, and PET-MAD relaxed them, and then, with every mass set to 25 u, melted the middle of the stack at 5000 K, held it at 3200 K for 4.5 ps, cooled it to 1400 K in 9 ps and then to 100 K, and relaxed it. r²SCAN at 500 eV (PAW, Γ point, dipole correction) then relaxed it for up to 12 steps, towards 0.12 eV/Å. Atoms tagged 0 stayed where the potentials put them, and those tagged 2 moved as one body. The undoped stacks' and crystalline oxides' values were calculated beforehand in the DFT code, with the same PAW files. A threshold shift is the vacuum step of a blank, which is the same stack with a layer of HfO₂, less this stack's.", "check_against_measurements": "This method missed its check: for six elements, differences between mean shifts were 0.32 V off, where 0.25 was allowed and predicting no change gives 0.44. That supports a large change's direction, and not its size. The other quantities are unchecked. No measured shift was compared for Lu. No measured shift was compared for Nb.", "limits": "There is no silicon channel, gate metal or fixed charge, and the layer was put at the interface by hand. The potentials have no explicit long-range electrostatics. PET-MAD's energies favour large dipoles more than r²SCAN's do, so it probably exaggerates differences between layers. The slab's free faces can set its gap. The melt's height is fixed by an assumed volume for each oxide, which the added thickness mostly repeats.", "note": "This is one small glass. Its step scatters from glass to glass by 0.6 to 1.2 V, depending on the layer, so only the mean of many is a prediction. A state's shares are as the DFT code divides it among the atoms, and another division would give other shares.", "zero_of_the_shifts": "The blank only adds HfO₂ to HfO₂, which should shift nothing, yet its vacuum step lies 0.26 ± 0.05 V from that of the stack with no layer, for an unknown cause. So the zero of these shifts is unsure by about that much, and those from the blank were mostly more negative than the measured ones. This layer's mean shift is negative from the blank and positive from the stack with no layer, so the calculation doesn't show which way it moves a threshold.", "threshold_shift_of_all_cells_V": {"mean": -0.07, "standard_error": 0.066, "cells": 128, "mean_from_the_stack_with_no_layer": 0.194}, "r2SCAN": {"vacuum_step_hafnia_less_silica_eV": -0.302, "slab_gap_eV": 2.667, "highest_filled_state_shares": {"Si": 0.0, "O": 0.96, "Hf": 0.04, "Nb": 0.0, "Lu": 0.0}, "lowest_empty_state_shares": {"Si": 0.02, "O": 0.31, "Hf": 0.0, "Nb": 0.66, "Lu": 0.01}, "threshold_shift_V": -1.719, "largest_force_left_eV_per_angstrom": 0.102, "dopants": {"Lu": {"effective_coordination_number": 4.17, "oxygen_bond_angstrom": 2.144, "share_of_its_oxygens_on_Si": 0.11, "share_of_its_oxygens_on_Hf": 0.78}, "Nb": {"effective_coordination_number": 4.89, "oxygen_bond_angstrom": 1.918, "share_of_its_oxygens_on_Si": 0.19, "share_of_its_oxygens_on_Hf": 0.67}}, "Si_O_Si_bridges": 45, "oxygens_on_one_Si": 6, "O_O_bonds": 0}, "structure_from_the_learned_potentials": {"cell_angstrom": [10.5, 10.5, 30.0], "elements": "Si O O Si O O Si O O O O O O O O O O O Si Si O Si O O O O Si Si O O Si O O Si Si O Si O Si Si O O O O Si Si O O O O O O O Si Si O O O Si Si Si O O Si O O O Si O O O Si O Hf Hf O Hf O O O Hf O O Hf O O O O O O Hf Hf Hf O O O O Hf O Hf Hf O O Hf Hf O O Hf O Hf Hf O Hf O Hf O Hf O O O O O Hf O O Hf O O O Hf O O O O O O O O O O O Hf O Hf O O O O O Nb O O Lu O Lu O Nb Nb Nb Nb O O O O O O O O O Nb", "tags": "11011001011100100110111101100100010001010000011110010010001101101000101011122212211221222112121122221112122112222112111122112212112121122122111211111111111111111111111111", "positions_angstrom": [[4.496, 10.086, 11.682], [3.076, 6.351, 10.154], [6.627, 9.704, 5.601], [8.903, 1.008, 10.614], [5.308, 8.784, 12.16], [6.718, 4.893, 7.795], [4.509, 2.993, 8.508], [5.867, 2.955, 9.365], [7.6, 8.615, 7.893], [9.096, 0.134, 11.988], [6.335, 3.46, 12.45], [9.036, 10.445, 9.42], [5.556, 5.339, 5.458], [1.045, 4.351, 6.119], [4.281, 9.896, 10.09], [8.348, 3.036, 8.458], [1.243, 9.675, 5.732], [7.442, 4.751, 10.38], [2.006, 5.596, 11.171], [0.204, 8.68, 6.509], [4.287, 7.221, 13.948], [6.621, 1.84, 12.246], [0.786, 0.837, 13.075], [0.736, 6.598, 11.251], [4.457, 6.346, 7.578], [1.083, 4.909, 14.609], [5.547, 7.4, 12.974], [7.862, 9.688, 6.678], [9.864, 2.401, 6.422], [1.441, 4.089, 10.79], [4.021, 10.445, 8.618], [7.293, 3.114, 6.01], [2.915, 6.08, 5.485], [0.923, 2.72, 10.072], [3.371, 5.82, 8.64], [4.822, 3.277, 6.929], [7.117, 3.914, 9.039], [7.439, 1.632, 10.863], [1.555, 5.878, 6.374], [6.858, 4.917, 11.877], [3.652, 4.265, 9.058], [3.831, 10.454, 5.497], [1.917, 5.953, 7.956], [3.85, 1.557, 8.707], [6.113, 4.17, 6.456], [1.552, 0.169, 11.779], [5.764, 6.105, 11.977], [9.334, 7.786, 12.57], [5.3, 0.933, 12.125], [1.891, 1.73, 6.35], [5.171, 9.845, 7.636], [1.705, 1.34, 10.611], [8.015, 0.734, 7.167], [0.844, 2.901, 6.855], [8.42, 6.825, 13.509], [9.223, 9.119, 6.0], [2.683, 10.059, 7.782], [0.941, 3.118, 8.468], [10.346, 7.929, 11.313], [9.172, 8.932, 8.822], [2.395, 0.167, 6.296], [2.482, 2.184, 18.81], [6.986, 7.589, 13.748], [8.362, 2.306, 6.988], [0.774, 9.289, 11.321], [4.749, 7.971, 5.579], [0.517, 7.113, 6.117], [4.431, 6.442, 5.963], [9.321, 7.902, 10.034], [0.293, 8.938, 8.116], [9.91, 2.281, 10.531], [5.069, 9.499, 6.037], [5.408, 2.294, 15.091], [6.42, 2.211, 20.402], [8.992, 7.459, 19.057], [3.668, 9.107, 22.723], [4.785, 7.358, 23.011], [6.15, 0.355, 24.484], [2.166, 7.168, 20.104], [3.666, 5.612, 22.723], [4.783, 0.357, 23.009], [2.244, 2.324, 15.435], [5.02, 0.305, 20.886], [7.449, 9.101, 24.112], [3.668, 2.109, 22.721], [10.297, 7.338, 20.816], [8.918, 5.604, 22.723], [6.194, 2.101, 22.525], [8.593, 0.351, 24.534], [9.621, 9.861, 14.919], [10.233, 7.99, 15.808], [2.2, 9.105, 24.116], [0.866, 5.488, 20.319], [3.344, 3.859, 24.535], [2.259, 0.311, 20.572], [7.849, 3.7, 16.939], [8.593, 3.85, 24.533], [4.783, 3.86, 23.009], [8.598, 7.353, 24.54], [7.445, 2.1, 24.11], [3.77, 0.305, 19.133], [4.576, 5.478, 18.968], [1.002, 7.399, 17.191], [2.197, 2.107, 24.111], [2.741, 7.123, 18.095], [0.901, 3.858, 24.485], [8.92, 9.101, 22.722], [1.263, 8.999, 20.342], [2.126, 5.112, 18.696], [10.037, 7.353, 23.015], [10.033, 3.852, 23.01], [0.948, 9.096, 22.532], [7.448, 5.602, 24.112], [0.106, 3.759, 17.122], [6.318, 9.101, 20.489], [3.349, 7.36, 24.542], [1.094, 2.064, 20.383], [7.593, 7.315, 20.505], [7.4, 4.035, 19.961], [5.288, 9.444, 18.792], [6.196, 9.099, 22.528], [6.156, 7.353, 24.485], [5.221, 5.575, 16.895], [10.2, 9.242, 19.056], [6.151, 3.856, 24.483], [2.197, 5.608, 24.115], [10.254, 0.404, 20.94], [0.944, 2.101, 22.527], [7.731, 1.744, 18.843], [8.917, 3.6, 18.538], [6.196, 5.603, 22.527], [7.745, 9.324, 18.927], [0.946, 5.601, 22.529], [4.9, 2.167, 19.146], [9.705, 5.56, 18.976], [3.344, 0.359, 24.534], [8.917, 2.1, 22.719], [5.01, 3.917, 20.884], [0.906, 7.352, 24.49], [0.902, 0.357, 24.485], [2.586, 9.136, 18.694], [6.187, 5.791, 20.273], [5.09, 7.436, 20.894], [10.034, 0.352, 23.01], [6.771, 6.507, 18.207], [2.705, 5.503, 12.617], [7.581, 1.52, 13.545], [10.282, 3.73, 20.793], [7.616, 0.384, 20.896], [2.598, 6.336, 14.37], [10.146, 1.824, 18.893], [8.085, 5.327, 12.887], [7.241, 3.47, 14.991], [3.016, 10.236, 12.313], [6.463, 8.46, 17.329], [2.331, 3.788, 20.792], [8.926, 0.338, 19.511], [9.491, 0.743, 13.74], [0.675, 3.385, 15.489], [3.998, 2.161, 16.211], [6.137, 5.19, 15.255], [9.65, 2.479, 14.683], [4.241, 3.712, 17.24], [9.245, 6.583, 14.847], [4.072, 0.552, 17.031], [4.583, 7.503, 17.077], [3.202, 5.803, 16.065], [8.685, 8.017, 17.043], [1.421, 7.712, 14.474], [3.582, 3.782, 19.373]]}, "structure_after_r2SCAN": {"cell_angstrom": [10.5, 10.5, 30.0], "elements": "Si O O Si O O Si O O O O O O O O O O O Si Si O Si O O O O Si Si O O Si O O Si Si O Si O Si Si O O O O Si Si O O O O O O O Si Si O O O Si Si Si O O Si O O O Si O O O Si O Hf Hf O Hf O O O Hf O O Hf O O O O O O Hf Hf Hf O O O O Hf O Hf Hf O O Hf Hf O O Hf O Hf Hf O Hf O Hf O Hf O O O O O Hf O O Hf O O O Hf O O O O O O O O O O O Hf O Hf O O O O O Nb O O Lu O Lu O Nb Nb Nb Nb O O O O O O O O O Nb", "tags": "11011001011100100110111101100100010001010000011110010010001101101000101011122212211221222112121122221112122112222112111122112212112121122122111211111111111111111111111111", "positions_angstrom": [[4.547, 10.101, 11.679], [3.102, 6.359, 10.147], [6.627, 9.704, 5.601], [8.932, 1.018, 10.623], [5.367, 8.8, 12.13], [6.718, 4.893, 7.795], [4.509, 2.993, 8.508], [5.868, 2.958, 9.36], [7.6, 8.615, 7.893], [9.148, 0.151, 11.987], [6.342, 3.481, 12.413], [9.052, 10.465, 9.41], [5.556, 5.339, 5.458], [1.045, 4.351, 6.119], [4.33, 9.918, 10.082], [8.348, 3.036, 8.458], [1.243, 9.675, 5.732], [7.466, 4.756, 10.368], [2.034, 5.602, 11.173], [0.204, 8.68, 6.509], [4.339, 7.26, 13.923], [6.666, 1.866, 12.246], [0.852, 0.854, 13.06], [0.758, 6.599, 11.203], [4.457, 6.346, 7.578], [1.104, 5.036, 14.614], [5.599, 7.42, 12.954], [7.862, 9.688, 6.678], [9.864, 2.401, 6.422], [1.476, 4.087, 10.79], [4.021, 10.445, 8.618], [7.293, 3.114, 6.01], [2.915, 6.08, 5.485], [0.946, 2.724, 10.075], [3.371, 5.82, 8.64], [4.822, 3.277, 6.929], [7.117, 3.914, 9.039], [7.467, 1.646, 10.852], [1.555, 5.878, 6.374], [6.891, 4.932, 11.87], [3.652, 4.265, 9.058], [3.831, 10.454, 5.497], [1.917, 5.953, 7.956], [3.85, 1.557, 8.707], [6.113, 4.17, 6.456], [1.59, 0.168, 11.766], [5.806, 6.125, 11.956], [9.397, 7.777, 12.581], [5.348, 0.944, 12.14], [1.891, 1.73, 6.35], [5.171, 9.845, 7.636], [1.723, 1.333, 10.587], [8.015, 0.734, 7.167], [0.844, 2.901, 6.855], [8.467, 6.826, 13.518], [9.223, 9.119, 6.0], [2.683, 10.059, 7.782], [0.941, 3.118, 8.468], [10.381, 7.934, 11.309], [9.181, 8.947, 8.835], [2.395, 0.167, 6.296], [2.513, 2.302, 18.772], [7.039, 7.607, 13.718], [8.362, 2.306, 6.988], [0.813, 9.289, 11.308], [4.749, 7.971, 5.579], [0.517, 7.113, 6.117], [4.431, 6.442, 5.963], [9.328, 7.922, 10.046], [0.293, 8.938, 8.116], [9.932, 2.296, 10.532], [5.069, 9.499, 6.037], [5.526, 2.318, 15.148], [6.428, 2.322, 20.349], [9.017, 7.573, 19.015], [3.672, 9.222, 22.672], [4.789, 7.474, 22.96], [6.154, 0.471, 24.433], [2.185, 7.272, 20.083], [3.67, 5.727, 22.672], [4.787, 0.473, 22.958], [2.366, 2.472, 15.376], [5.046, 0.438, 20.832], [7.453, 9.216, 24.061], [3.672, 2.225, 22.67], [10.31, 7.455, 20.758], [8.922, 5.72, 22.672], [6.198, 2.217, 22.474], [8.597, 0.467, 24.483], [9.674, 9.926, 14.919], [10.269, 8.045, 15.791], [2.204, 9.221, 24.065], [0.885, 5.609, 20.272], [3.348, 3.974, 24.484], [2.278, 0.427, 20.532], [7.961, 3.78, 16.911], [8.597, 3.965, 24.482], [4.787, 3.975, 22.958], [8.602, 7.468, 24.489], [7.449, 2.216, 24.059], [3.792, 0.407, 19.107], [4.587, 5.62, 18.923], [1.026, 7.5, 17.188], [2.201, 2.223, 24.06], [2.786, 7.236, 18.078], [0.905, 3.973, 24.434], [8.924, 9.216, 22.672], [1.278, 9.11, 20.303], [2.144, 5.223, 18.662], [10.041, 7.468, 22.964], [10.037, 3.968, 22.959], [0.952, 9.212, 22.481], [7.452, 5.717, 24.061], [0.194, 3.811, 17.111], [6.341, 9.209, 20.444], [3.353, 7.475, 24.491], [1.123, 2.168, 20.336], [7.616, 7.432, 20.462], [7.409, 4.159, 19.913], [5.31, 9.551, 18.756], [6.2, 9.214, 22.477], [6.16, 7.468, 24.434], [5.253, 5.696, 16.862], [10.224, 9.364, 19.01], [6.155, 3.971, 24.432], [2.201, 5.723, 24.064], [10.278, 0.511, 20.895], [0.948, 2.217, 22.476], [7.762, 1.865, 18.826], [8.982, 3.698, 18.548], [6.2, 5.718, 22.476], [7.771, 9.433, 18.882], [0.95, 5.717, 22.478], [4.942, 2.282, 19.056], [9.732, 5.674, 18.92], [3.348, 0.474, 24.483], [8.921, 2.216, 22.668], [5.012, 4.024, 20.818], [0.91, 7.468, 24.439], [0.906, 0.473, 24.434], [2.616, 9.232, 18.678], [6.21, 5.918, 20.224], [5.106, 7.556, 20.839], [10.038, 0.467, 22.959], [6.798, 6.632, 18.161], [2.734, 5.532, 12.612], [7.65, 1.585, 13.53], [10.288, 3.831, 20.706], [7.642, 0.486, 20.864], [2.622, 6.419, 14.356], [10.185, 1.901, 18.847], [8.122, 5.331, 12.883], [7.31, 3.555, 14.993], [3.058, 10.234, 12.284], [6.486, 8.593, 17.277], [2.345, 3.905, 20.752], [8.949, 0.442, 19.482], [9.566, 0.801, 13.735], [0.763, 3.482, 15.475], [4.079, 2.263, 16.23], [6.158, 5.242, 15.229], [9.773, 2.523, 14.65], [4.273, 3.852, 17.211], [9.274, 6.596, 14.865], [4.056, 0.638, 17.009], [4.621, 7.625, 17.024], [3.217, 5.925, 16.056], [8.72, 8.124, 16.993], [1.46, 7.802, 14.437], [3.598, 3.903, 19.332]]}, "run_times": ["melt and quench of 2 cells with the learned potential PET-MAD, 64 runs (170 atoms): 2,197 to 5,024 s each on 4 vCPUs (AMD EPYC, Intel Xeon).", "r²SCAN relaxation, 128 runs (170 atoms): 110 to 1,292 s each on 16 vCPUs (AMD EPYC, Intel Xeon).", "HSE06 single point, 4 runs (170 atoms): 473 to 808 s each on 16 vCPUs (AMD EPYC, Intel Xeon)."]}